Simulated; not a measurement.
{"formula": "Ca4Ir8As7", "space_group": "P2_1/m", "property": "orbital make-up of the electronic states", "method": {"name": "r²SCAN, with Löwdin's projections of the states", "program": "our DFT code", "known_error": "In our tests on 61 crystals, our DFT code and VASP agreed within 0.05 eV on a centre and 1 point on a share nine times in ten, but another choice of orbitals often changes a share by 10 to 60% of itself, and typically moves a centre by 0.1 eV, or by 0.3 for an early metal's d and 0.7 for a metal's p."}, "notes": ["Our DFT code projects the states on free atoms' orbitals, made orthogonal by Löwdin's method, and our own script averages over energy, so counts and shares are approximate.", "A shell's centre is the mean energy of the middle 80% of its filled states, over all its element's atoms, and its marks are the means around their 10% and 90% points. Its count includes its share of the bonds, so a formally empty shell has one too.", "Energies are from the Fermi level, and states are counted down to −12 eV, or −17 for As 4s and As 4p. A shell may have gaps between its marks, so its centre is a mean and needn't be a level. Weight in a distant band can pull a mark far out, and the centre too.", "Densities of states are of both spins, and are converged to about 5%, except beside narrow peaks and in dips. Those at the Fermi level are averaged over about 0.1 eV, so beside a steep edge they take in its tail.", "The rest of the states lies in shells that aren't named, such as most elements' outer s, or in no orbital, as between the atoms. Most metals' empty p shells aren't projected on, so their neighbours' counts and shares take in part of that weight.", "The empty d shell of Ca is projected on for the shares, and not for the counts.", "The d shell of Ca is wide enough to take in part of the neighbours' states, so its weight at the Fermi level can be too high.", "These states are calculated without spin–orbit coupling, which would split Ir 5d."], "values": {"filled_shells": {"Ir 5d": {"electrons_per_atom": 8.0, "centre_eV": -3.18, "lower_mark_eV": -5.8, "upper_mark_eV": -1.2}, "As 4s": {"electrons_per_atom": 1.6, "centre_eV": -12.41, "lower_mark_eV": -13.3, "upper_mark_eV": -6.8}, "As 4p": {"electrons_per_atom": 3.7, "centre_eV": -4.85, "lower_mark_eV": -6.9, "upper_mark_eV": -1.3}}, "states_at_the_fermi_level_per_eV_per_atom": 0.42, "mean_states_per_eV_per_atom_in_ranges_from_the_fermi_level": {"−1.5 to 0 eV": 0.5, "−0.3 to 0 eV": 0.41, "0 to 0.3 eV": 0.36, "0 to 1.5 eV": 0.41}, "shares_at_the_fermi_level_percent": {"Ir 5d": 48, "As 4p": 24, "Ca 3d": 15, "As 4s": 3, "the rest": 10}, "states_at_the_fermi_level_per_eV_per_atom_of_its_element": {"Ca 3d": 0.3, "Ir 5d": 0.48, "As 4s": 0.038, "As 4p": 0.28}}, "structure": {"cell": {"a": 12.969, "b": 4.08, "c": 13.518, "beta": 98.28}, "sites": [["Ca", "2e", 0.0146, 0.25, 0.2094], ["Ca", "2e", 0.601, 0.25, 0.7029], ["Ca", "2e", 0.7139, 0.25, 0.0665], ["Ca", "2e", 0.7884, 0.25, 0.394], ["Ir", "2e", 0.0551, 0.25, 0.4521], ["Ir", "2e", 0.1646, 0.25, 0.7707], ["Ir", "2e", 0.2214, 0.25, 0.0997], ["Ir", "2e", 0.421, 0.25, 0.5019], ["Ir", "2e", 0.4854, 0.25, 0.9272], ["Ir", "2e", 0.5545, 0.25, 0.2198], ["Ir", "2e", 0.8417, 0.25, 0.639], ["Ir", "2e", 0.9246, 0.25, 0.9724], ["As", "2e", 0.0304, 0.25, 0.6282], ["As", "2e", 0.1089, 0.25, 0.9345], ["As", "2e", 0.2443, 0.25, 0.4202], ["As", "2e", 0.3477, 0.25, 0.7799], ["As", "2e", 0.4041, 0.25, 0.0851], ["As", "2e", 0.5599, 0.25, 0.3987], ["As", "2e", 0.809, 0.25, 0.8106]], "relaxed_in": "r²SCAN", "starting_structure": "a measured one from the Crystallography Open Database"}, "ground_state": {"method": "r²SCAN", "program": "our DFT code", "energy_above_hull_meV_per_atom": 0, "magnetic_order": "none"}, "notes_on_the_results": {"notes": ["Within 1.5 eV of the Fermi level the density of states, per eV and atom and averaged over about 0.1 eV, is highest (0.84) at the lower end of that range. Within 1.5 eV of the Fermi level it is lowest (0.24) at +0.60 eV."]}, "run_times": {"this_property": ["Our DFT code, r²SCAN single point with density of states, 2 runs (38 atoms, 81 k-points, 400-point k-mesh for the density of states): 5.4 to 5.8 min each on 16 vCPUs (AMD EPYC).", "Of these, the runs added for the analysis of the shells (methods run: r²SCAN) used 87 vCPU-minutes.", "Of these, the runs added for the analysis of the Fermi level (methods run: r²SCAN) used 93 vCPU-minutes.", "A calculation may also rest on runs that weren't added for it."]}}